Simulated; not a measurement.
{"formula": "La2Mg12Ag7", "space_group": "P-6", "property": "orbital make-up of the electronic states", "method": {"name": "r²SCAN, with Löwdin's projections of the states", "program": "our DFT code", "known_error": "In our tests on 61 crystals, our DFT code and VASP agreed within 0.05 eV on a centre and 1 point on a share nine times in ten, but another choice of orbitals often changes a share by 10 to 60% of itself, and typically moves a centre by 0.1 eV, or by 0.3 for an early metal's d and 0.7 for a metal's p."}, "notes": ["Our DFT code projects the states on free atoms' orbitals, made orthogonal by Löwdin's method, and our own script averages over energy, so counts and shares are approximate.", "A shell's centre is the mean energy of the middle 80% of its filled states, over all its element's atoms, and its marks are the means around their 10% and 90% points. Its count includes its share of the bonds, so a formally empty shell has one too.", "Energies are from the Fermi level, and states are counted down to −12 eV, or −17 for La 5d. A shell may have gaps between its marks, so its centre is a mean and needn't be a level. Weight in a distant band can pull a mark far out, and the centre too.", "Densities of states are of both spins, and are converged to about 5%, except beside narrow peaks and in dips. Those at the Fermi level are averaged over about 0.1 eV, so beside a steep edge they take in its tail.", "The d shell of La is wide enough to take in part of the neighbours' states, so its weight in the filled states and at the Fermi level can be too high.", "The f shell of La is empty in the free atom, so its count is mixed in from other states, and its weight in the filled states and at the Fermi level depends much on the projection."], "caution": "Some of these results are doubtful; see the notes after them.", "values": {"filled_shells": {"La 5d": {"electrons_per_atom": 2.6, "centre_eV": -1.52, "lower_mark_eV": -4.8, "upper_mark_eV": -0.2}, "La 4f": {"electrons_per_atom": 0.1, "centre_eV": -1.36, "lower_mark_eV": -5.0, "upper_mark_eV": -0.1}, "Ag 4d": {"electrons_per_atom": 9.9, "centre_eV": -5.33, "lower_mark_eV": -5.7, "upper_mark_eV": -5.0}}, "states_at_the_fermi_level_per_eV_per_atom": 0.5, "mean_states_per_eV_per_atom_in_ranges_from_the_fermi_level": {"−1.5 to 0 eV": 0.42, "−0.3 to 0 eV": 0.52, "0 to 0.3 eV": 0.43, "0 to 1.5 eV": 0.46}, "shares_at_the_fermi_level_percent": {"La 5d": 29, "Ag 4d": 2, "La 4f": 2, "the rest": 67}, "states_at_the_fermi_level_per_eV_per_atom_of_its_element": {"La 5d": 1.53, "La 4f": 0.11, "Ag 4d": 0.035}}, "structure": {"cell": {"a": 11.264, "c": 4.233}, "sites": [["La", "1a", 0, 0, 0], ["La", "1d", "1/3", "2/3", 0.5], ["Mg", "3j", 0.102, 0.386, 0], ["Mg", "3j", 0.3893, 0.2126, 0], ["Mg", "3k", 0.049, 0.7633, 0.5], ["Mg", "3k", 0.5402, 0.1115, 0.5], ["Ag", "1e", "2/3", "1/3", 0], ["Ag", "3j", 0.0778, 0.6162, 0], ["Ag", "3k", 0.2476, 0.0395, 0.5]], "relaxed_in": "r²SCAN", "starting_structure": "a calculated one from the Alexandria database"}, "ground_state": {"method": "r²SCAN", "program": "our DFT code", "energy_above_hull_meV_per_atom": 20, "magnetic_order": "none"}, "notes_on_the_results": {"notes": ["Within 1.5 eV of the Fermi level the density of states, per eV and atom and averaged over about 0.1 eV, is highest (0.69) at the upper end of that range. Within 1.5 eV of the Fermi level it is lowest (0.31) at the lower end of that range.", "The rest of the states lies in shells that aren't named, such as most elements' outer s, or in no orbital, as between the atoms. At the Fermi level it is so large that the named shells are a poor description. Most metals' empty p shells aren't projected on, so their neighbours' counts and shares take in part of that weight."]}, "run_times": {"this_property": ["Our DFT code, r²SCAN single point with density of states (21 atoms, 144 k-points, 784-point k-mesh for the density of states): 58 s on 16 vCPUs (AMD EPYC)."]}}